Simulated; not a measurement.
{"formula": "Cr2V2OF6", "space_group": "Fd-3m", "property": "effective masses", "method": {"name": "r²SCAN+U without spin–orbit coupling or phonons, as the bare bands' conductivity masses, averaged over each edge's carriers at 300 K", "program": "The DFT code and BoltzTraP2 26.3.1"}, "notes": ["The distance to the next band is the least at one k-point, among the states within 0.1 eV of the edge.", "The masses are averaged over magnetic domains.", "A density-of-states mass is that of one band with both spins which would hold as many carriers.", "The moments are held in their order, which a real crystal may have lost at 300 K. Another order, even of nearly the same energy, can halve or double a heavy mass.", "These masses can depend strongly on the U, and with the same U two codes differed by a quarter in one of our tests. Real carriers in such a crystal may hop as small polarons, which are left out.", "The remaining notes are on the crystal's structure and ground state.", "In our tests on five chlorides and bromides, the gap in r²SCAN with a U was up to 1.5 eV too narrow. We have tested no fluoride, whose gap may be several eV too narrow.", "r²SCAN+U can choose the wrong magnetic order, or give one to a crystal that really has none."], "caution": "Some of these results are doubtful; see the notes after them.", "values": {"electron_mass_mₑ": 2.5, "electron_density_of_states_mass_mₑ": 1.5, "effective_density_of_conduction_states_at_300_K_per_cm3": 4.6e+19, "conduction_bottom_at": "Γ", "distance_to_the_next_conduction_band_of_its_spin_eV": 0.71, "distance_to_the_conduction_bottom_of_the_other_spin_eV": 1.29, "hole_mass_mₑ": 38, "hole_density_of_states_mass_mₑ": 19, "effective_density_of_valence_states_at_300_K_per_cm3": 2.1e+21, "valence_top_at": "L", "distance_to_the_next_valence_band_of_its_spin_eV": 0.0, "distance_to_the_valence_top_of_the_other_spin_eV": 0.33}, "structure": {"origin_choice": 2, "cell": {"a": 10.138}, "sites": [["Cr", "16c", 0, 0, 0], ["V", "16d", 0.5, 0.5, 0.5], ["O", "8a", 0.125, 0.125, 0.125], ["F", "48f", 0.406, 0.125, 0.125]], "relaxed_in": "r²SCAN+U (U = 1 eV on Cr and 1 eV on V)", "starting_structure": "a calculated one from the Open Quantum Materials Database"}, "ground_state": {"method": "r²SCAN+U", "program": "dft", "energy_above_hull_meV_per_atom": 169, "magnetic_order": "ferrimagnetic"}, "notes_on_the_results": {"notes": ["The valence band comes within 0.02 eV of its top at Γ too.", "Two bands of one spin meet at the valence top, to within 5 meV.", "The gap of these bands, 0.89 eV, is well under HSE06's, 2.16, but HSE06 can overstate the gaps of such compounds, so either may be the nearer.", "The remaining notes are on the crystal's structure and ground state.", "The lowest calculated mixture of competing phases rests on the fitted energy of Cr, with which that metal's compounds are usually off by 0.1 eV for each of its atoms, and seldom by over 0.3. Alloys and other metal-rich compounds of Cr are left out in r²SCAN+U, and one of them might lower the mixture.", "In its magnetic order, a distortion strains the crystal by up to 0.5% and shifts atoms by up to 0.01 Å, which is averaged out in the structure that is given."], "on_the_method": {"known_error": "We have no test on magnets or on bands as narrow as its holes', whose masses depend strongly on the functional and the U, and whose real carriers often hop as small polarons."}}, "run_times": {"this_property": ["r²SCAN+U single point with band energies, 5 runs (22 atoms, 196 k-points, spin-polarised): from 11 s (bands at 5 k-points) to 68 s (bands at 320 k-points) on 16 vCPUs (AMD EPYC), summing to 3.6 min.", "BoltzTraP2, band interpolation and Boltzmann transport (22 atoms, 13 bands, 186 irreducible k-points): 10 s on 4 vCPUs (AMD EPYC).", "Together these used 59 vCPU-minutes."]}}